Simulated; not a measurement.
{"series": "Wet etching of Si(OH)₃–OH, with 4 further water molecules", "what_changes": "the etchant", "about": "These values are gathered from the members' own records, and the series may have further members that aren't given here. A pair of members is compared in the methods that have both. The methods disagree on it if two put it in opposite orders, each by more than any stated margin, and it's otherwise too close to tell if one is within that margin. Signs are counted likewise. A percentage is null where the mean size is within the margin. Agreement between methods doesn't show that they're right.", "quantities": [{"quantity": "the free-energy barrier at 25 °C, in kJ/mol, as the largest rise from the separate reactants, their complex or an intermediate", "methods_and_checks": ["Each cluster is a free molecule, whose name gives the bond that breaks after a dash, or as atoms 1 and 2 of its SMILES, and one step's rate isn't a film's etch rate. The functionals' values are def2-TZVPD single points by PySCF 2.15.1, in SMD water unless another continuum is named, on B3LYP-D4's structures, which a learned potential proposed, and with B3LYP-D4's vibrations. Any CCSD(T) is Psi4 1.11's DLPNO, with MP2's correction to the basis limit and ωB97M-V's solvation. The separate reactants are the cluster alone, and the etchant with its waters, each at 1 mol/L but for water, which is pure. Every method's barrier is along the path whose top is the lowest found by ωB97M-V, though it may start from a minimum beside that path, and every method's highest free energy is on that same path, which needn't be the lowest by the other methods. These calculations missed their check against measurements. ωB97M-V's barriers are 13 kJ/mol (17%) off on average for molecules in water, and order 49 of 53 clearly different pairs rightly, but its differences are about as far off as the measured ones are large. Against films' etch rates it's 27 kJ/mol (30%) off for Si, Ge and their compounds, and 44 (54%) too low for metals' oxides. It orders only 24 of 35 clear pairs of films rightly, and wrongly makes nitride faster than silica in dilute HF, and Ge slower than Si in H₂O₂.", {"for": ["OH⁻", "H₃O⁺ (hydrolysis)"], "about": "Water's own path also runs in such a bath, so a barrier above water's doesn't mean that this etchant slows the step."}, {"for": ["H₃O⁺ (hydrolysis)"], "about": "H₃O⁺ has to stay beside the bond, and one of its own few waters attacks, so its barrier is probably higher than in a bath. "}], "members": [{"member": "water", "note": "Associative.", "ωB97M-V": 87.9, "PBE0-D3(BJ)": 82.4, "r²SCAN-D4": 72.8, "LC-ωPBE-D3(BJ)": 86.6, "CCSD(T)": 97.7, "ωB97M-V in C-PCM": 96.7}, {"member": "OH⁻", "note": "Associative.", "ωB97M-V": 49.4, "PBE0-D3(BJ)": 54.1, "r²SCAN-D4": 50.8, "LC-ωPBE-D3(BJ)": 52.3, "CCSD(T)": 50.8, "ωB97M-V in C-PCM": 49.5}, {"member": "H₃O⁺ (hydrolysis)", "note": "Associative.", "ωB97M-V": 68.9, "PBE0-D3(BJ)": 67.4, "r²SCAN-D4": 60.4}, {"member": "HF", "note": "Associative.", "ωB97M-V": 60.4, "PBE0-D3(BJ)": 60.1, "r²SCAN-D4": 51.2, "LC-ωPBE-D3(BJ)": 63.4, "CCSD(T)": 71.0, "ωB97M-V in C-PCM": 68.0}, {"member": "F⁻", "note": "Associative.", "ωB97M-V": 88.3, "PBE0-D3(BJ)": 84.7, "r²SCAN-D4": 72.4, "LC-ωPBE-D3(BJ)": 99.3, "CCSD(T)": 93.1, "ωB97M-V in C-PCM": 74.3}, {"member": "HF₂⁻", "note": "Associative.", "ωB97M-V": 56.8, "PBE0-D3(BJ)": 57.5, "r²SCAN-D4": 44.8, "LC-ωPBE-D3(BJ)": 64.3, "CCSD(T)": 67.5, "ωB97M-V in C-PCM": 58.0}, {"member": "H₃PO₄", "note": "Associative.", "ωB97M-V": 67.5, "PBE0-D3(BJ)": 64.0, "r²SCAN-D4": 58.5, "LC-ωPBE-D3(BJ)": 66.7, "ωB97M-V in C-PCM": 67.5}]}, {"quantity": "the path's highest free energy above the separate reactants at 25 °C, in kJ/mol", "methods_and_checks": ["Each cluster is a free molecule, whose name gives the bond that breaks after a dash, or as atoms 1 and 2 of its SMILES, and one step's rate isn't a film's etch rate. The functionals' values are def2-TZVPD single points by PySCF 2.15.1, in SMD water unless another continuum is named, on B3LYP-D4's structures, which a learned potential proposed, and with B3LYP-D4's vibrations. Any CCSD(T) is Psi4 1.11's DLPNO, with MP2's correction to the basis limit and ωB97M-V's solvation. The separate reactants are the cluster alone, and the etchant with its waters, each at 1 mol/L but for water, which is pure. Every method's barrier is along the path whose top is the lowest found by ωB97M-V, though it may start from a minimum beside that path, and every method's highest free energy is on that same path, which needn't be the lowest by the other methods. These calculations missed their check against measurements. ωB97M-V's barriers are 13 kJ/mol (17%) off on average for molecules in water, and order 49 of 53 clearly different pairs rightly, but its differences are about as far off as the measured ones are large. Against films' etch rates it's 27 kJ/mol (30%) off for Si, Ge and their compounds, and 44 (54%) too low for metals' oxides. It orders only 24 of 35 clear pairs of films rightly, and wrongly makes nitride faster than silica in dilute HF, and Ge slower than Si in H₂O₂.", {"for": ["OH⁻", "H₃O⁺ (hydrolysis)"], "about": "Water's own path also runs in such a bath, so a barrier above water's doesn't mean that this etchant slows the step."}, {"for": ["H₃O⁺ (hydrolysis)"], "about": "H₃O⁺ has to stay beside the bond, and one of its own few waters attacks, so its barrier is probably higher than in a bath. "}], "members": [{"member": "water", "ωB97M-V": 87.9, "PBE0-D3(BJ)": 82.4, "r²SCAN-D4": 72.8, "LC-ωPBE-D3(BJ)": 86.6, "CCSD(T)": 97.7, "ωB97M-V in C-PCM": 96.7}, {"member": "OH⁻", "ωB97M-V": 44.9, "PBE0-D3(BJ)": 45.7, "r²SCAN-D4": 40.3, "LC-ωPBE-D3(BJ)": 52.3, "CCSD(T)": 50.1, "ωB97M-V in C-PCM": 37.9}, {"member": "H₃O⁺ (hydrolysis)", "ωB97M-V": 68.9, "PBE0-D3(BJ)": 67.4, "r²SCAN-D4": 60.4}, {"member": "HF", "ωB97M-V": 60.4, "PBE0-D3(BJ)": 60.1, "r²SCAN-D4": 51.2, "LC-ωPBE-D3(BJ)": 63.4, "CCSD(T)": 71.0, "ωB97M-V in C-PCM": 68.0}, {"member": "F⁻", "ωB97M-V": 88.3, "PBE0-D3(BJ)": 84.7, "r²SCAN-D4": 72.4, "LC-ωPBE-D3(BJ)": 99.3, "CCSD(T)": 93.1, "ωB97M-V in C-PCM": 74.3}, {"member": "HF₂⁻", "ωB97M-V": 56.8, "PBE0-D3(BJ)": 57.5, "r²SCAN-D4": 44.8, "LC-ωPBE-D3(BJ)": 64.3, "CCSD(T)": 67.5, "ωB97M-V in C-PCM": 58.0}, {"member": "H₃PO₄", "ωB97M-V": 67.5, "PBE0-D3(BJ)": 64.0, "r²SCAN-D4": 58.5, "LC-ωPBE-D3(BJ)": 66.7, "ωB97M-V in C-PCM": 67.5}]}, {"quantity": "the free energy of the whole reaction with the neutral reagent, between separate molecules with no explicit water at 25 °C, in kJ/mol", "methods_and_checks": ["Each cluster is a free molecule, whose name gives the bond that breaks after a dash, or as atoms 1 and 2 of its SMILES, and one step's rate isn't a film's etch rate. The functionals' values are def2-TZVPD single points by PySCF 2.15.1, in SMD water unless another continuum is named, on B3LYP-D4's structures, which a learned potential proposed, and with B3LYP-D4's vibrations. Any CCSD(T) is Psi4 1.11's DLPNO, with MP2's correction to the basis limit and ωB97M-V's solvation. The separate reactants are the cluster alone, and the etchant with its waters, each at 1 mol/L but for water, which is pure.", "Against eight measured equilibria, ωB97M-V's net reactions are 28 kJ/mol (109%) too favourable for the four in which HF replaces a borate's OH, and 6 (47%) off on average for the rest.", {"for": ["HF"], "about": "Against the NBS tables (Wagman et al., J. Phys. Chem. Ref. Data 11, Suppl. 2, 1982), ωB97M-V in SMD hydrates a lone HF 14 kJ/mol (43%) too weakly, and a water 4 kJ/mol (16%) too strongly, which by itself makes the side with HF too high."}], "members": [{"member": "HF", "ωB97M-V": -34.2, "PBE0-D3(BJ)": -32.8, "r²SCAN-D4": -36.2, "LC-ωPBE-D3(BJ)": -33.0, "CCSD(T)": -35.1, "ωB97M-V in C-PCM": -31.8}, {"member": "H₃PO₄", "ωB97M-V": 7.4, "PBE0-D3(BJ)": 7.0, "r²SCAN-D4": 8.4, "LC-ωPBE-D3(BJ)": 5.6, "CCSD(T)": 5.8, "ωB97M-V in C-PCM": 5.6}], "agreement": {"margin": 4.0, "all methods": {"on_each_member's_sign": {"agree": 2, "disagree": 0}, "on_each_pair's_order": {"agree": 1, "disagree": 0}}, "PBE0-D3(BJ) against ωB97M-V": {"on_each_member's_sign": {"agree": 2, "disagree": 0}, "on_each_pair's_order": {"agree": 1, "disagree": 0}, "mean_difference": 0.5, "mean_absolute_difference_as_percent_of_the_mean_size": 4.3, "mean_absolute_difference_in_changes_between_members_as_percent_of_their_mean_size": 4.3}, "r²SCAN-D4 against ωB97M-V": {"on_each_member's_sign": {"agree": 2, "disagree": 0}, "on_each_pair's_order": {"agree": 1, "disagree": 0}, "mean_difference": -0.5, "mean_absolute_difference_as_percent_of_the_mean_size": 7.2, "mean_absolute_difference_in_changes_between_members_as_percent_of_their_mean_size": 7.2}, "LC-ωPBE-D3(BJ) against ωB97M-V": {"on_each_member's_sign": {"agree": 2, "disagree": 0}, "on_each_pair's_order": {"agree": 1, "disagree": 0}, "mean_difference": -0.3, "mean_absolute_difference_as_percent_of_the_mean_size": 7.2, "mean_absolute_difference_in_changes_between_members_as_percent_of_their_mean_size": 7.2}, "CCSD(T) against ωB97M-V": {"on_each_member's_sign": {"agree": 2, "disagree": 0}, "on_each_pair's_order": {"agree": 1, "disagree": 0}, "mean_difference": -1.25, "mean_absolute_difference_as_percent_of_the_mean_size": 6.0, "mean_absolute_difference_in_changes_between_members_as_percent_of_their_mean_size": 1.7}, "ωB97M-V in C-PCM against ωB97M-V": {"on_each_member's_sign": {"agree": 2, "disagree": 0}, "on_each_pair's_order": {"agree": 1, "disagree": 0}, "mean_difference": 0.3, "mean_absolute_difference_as_percent_of_the_mean_size": 10.1, "mean_absolute_difference_in_changes_between_members_as_percent_of_their_mean_size": 10.1}}}]}